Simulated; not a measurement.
{"formula": "RuNb3S6", "space_group": "P6_322", "property": "surface energy and work function", "of": {"face": "(0 0 0 1)", "terminations": ["Ru, with 3 S at 1.42 Å beneath it as cut", "3 S, with 3 Nb at 1.56 Å beneath it as cut"]}, "method": {"name": "r²SCAN on a slab", "program": "dft", "known_error": "In our r²SCAN tests on four faces of Fe and Ni, work functions were 0.25 to 1.0 eV too low, and Fe's mean surface energy matched measurement; other magnets' are untested."}, "notes": ["The slab was started in the crystal's magnetic order, and no other was tried at the face.", "The surface stress is rough: in our test on one face of a metal, it went from 0.8 to 1.9 N/m with the mesh and the thickness.", "The cut breaks 10.3 Ru–S (2.39 Å) and 3.4 Ru–Nb (3.01 Å) bonds per nm², for the two new faces together.", "The slab's two sides differ, so its energy and stress are their means, and any pair of numbers is in the order of the terminations.", "The slab is bare and stoichiometric. A learned potential (PET-OMat) chose its cut and starting positions, from which r²SCAN relaxed it, with its middle held. A reconstruction may have been missed, and no other thickness was tried."], "caution": "The crystal's structure or ground state is in some doubt; see the notes after the results.", "structure": {"cell": {"a": 5.789, "c": 11.918}, "sites": [["Ru", "2c", "1/3", "2/3", 0.25], ["Nb", "2a", 0, 0, 0], ["Nb", "4f", "1/3", "2/3", 0.5029], ["S", "12i", 0.002, 0.3342, 0.3688]], "relaxed_in": "r²SCAN", "starting_structure": "a calculated one from the Open Quantum Materials Database", "slab": {"atoms": 20, "thickness_A": 11.9, "surface_cell": {"a": 5.79, "b": 5.79, "gamma": 120.0}}}, "values": {"mean_surface_energy_J_per_m2": 0.98, "work_function_eV": [3.67, 6.23], "mean_tensile_surface_stress_averaged_over_directions_N_per_m": -0.3, "outer_atoms_move_out_from_slab_middle_A": [{"Ru": -0.14}, {"S": -0.02}]}, "ground_state": {"method": "r²SCAN", "program": "dft", "energy_above_hull_meV_per_atom": 0, "magnetic_order": "antiferromagnetic"}, "notes_on_the_results": {"notes": ["Another cut of this face gives 0.92 J/m².", "The remaining notes are on the crystal's structure and ground state.", "Only some starts reach its moments, and DFT often gives such a metal moments that the real one lacks, so this one's may not be real."]}, "run_times": {"this_property": ["The learned potential PET-OMat, first guess at the structure, which DFT may not use (20 atoms): 13 s on 4 vCPUs (AMD EPYC).", "The learned potential PET-OMat, screening and relaxations of candidate slabs, 4 runs: from 44 s (at most 96 atoms, 1 face) to 3.0 min (at most 96 atoms, 8 faces) on 16 vCPUs (AMD EPYC), summing to 7.0 min.", "r²SCAN relaxation in a fixed cell, 8 runs (spin-polarised, cell with vacuum): from 45 s (20 atoms, 49 k-points, 5 steps) to 15 min (60 atoms, 28 k-points, 8 steps) on 16 vCPUs (Intel Xeon), summing to 68 min.", "r²SCAN single point, 15 runs: from 33 s (20 atoms, 100 k-points, spin-polarised, cell with vacuum) to 16 min (60 atoms, 50 k-points, spin-polarised, cell with vacuum) on 16 vCPUs (Intel Xeon), summing to 91 min.", "Together these used 44 vCPU-hours.", "These runs were for 6 cuts of its faces together."]}}